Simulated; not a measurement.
{"formula": "Lu3AlO6", "space_group": "Cmc2_1", "property": "point defect", "of": {"defect": "Al on Lu's site", "site": ["Lu", "8b", 0.192, 0.3947, 0.0486]}, "method": {"name": "r²SCAN supercell at one k-point, searched from several starting structures in PBEsol, corrected for its size, and set against HSE06's band edges", "program": "VASP 6.6.1, with our DFT code for the band edges and the permittivity, and pydefect 0.10.1 for the correction"}, "notes": ["An electron that might trap itself beside it wasn't sought. This Al has its usual valence at a charge of 0, so at −2 the last electrons may be trapped on the host's atoms beside it. This Al has no valence electron left to give once the defect's charge is 0, so at +2 the further holes are on the host's atoms. Only the nearest neighbours are listed, so longer bonds may be left out.", "The remaining notes are on the crystal's structure and ground state.", "The gap in r²SCAN is typically 20 to 30% too narrow, by our tests."], "caution": "Some of these results are doubtful; see the notes after them.", "values": {"stable_charges": null, "transition_levels": null, "formation_energy_with_fermi_level_at_valence_band_top_eV": null, "formation_energy_with_fermi_level_in_mid_gap_eV": null}, "structure": {"cell": {"a": 8.642, "b": 10.806, "c": 5.269}, "sites": [["Lu", "4a", 0, 0.1023, 0], ["Lu", "8b", 0.192, 0.3947, 0.0486], ["Al", "4a", 0, 0.3049, 0.5818], ["O", "4a", 0, 0.2852, 0.2499], ["O", "4a", 0, 0.4572, 0.7091], ["O", "8b", 0.1553, 0.2367, 0.7508], ["O", "8b", 0.1609, 0.0178, 0.2749]], "relaxed_in": "r²SCAN", "starting_structure": "a calculated one from the Materials Project"}, "ground_state": {"method": "r²SCAN", "program": "our DFT code", "energy_above_hull_meV_per_atom": 30, "magnetic_order": "none"}, "notes_on_the_results": {"notes": ["Charges from +2 to −2 were calculated, in a supercell of 80 atoms whose images lie 10.1 Å apart. There, at one mean-value k-point, away from Γ, VASP relaxed 19 defect structures with PBEsol, and then, with r²SCAN, the best at each charge that the defect held. A relaxation stops, often at its first step in the second functional, once it is predicted to gain under 4 meV more in the first or 8 meV in the second, and that gain is counted. One that runs out of steps may have up to 50 meV left. The size correction (after Kumagai and Oba) uses a static permittivity of 12.8 to 13.6 by axis. Of two sites it is on the one that is lowest at a charge of 0, by 1.04 eV in PBEsol. Its other charges were started only there, and on another site its levels may differ.", "The band edges are HSE06's, by our DFT code, 5.8 eV apart. Aligned by the mean electrostatic potential, HSE06's valence-band top lies 0.89 eV below r²SCAN's, and its conduction-band bottom 0.22 eV above r²SCAN's, whose gap is 4.67 eV with the supercell's settings. Unless it is said below, a deep level stays put while those edges move, so its depth changes by that edge's shift.", "The defect's levels aren't settled, since r²SCAN puts Lu's 4f levels so high that they make much of the valence-band top, and would take a hole that belongs elsewhere.", "What follows is what came out all the same, and none of it is settled. As the Fermi level rises through the gap, the defect's charge goes from +2 to +1, then 0, then −2. (+2/+1) isn't settled: it comes out 0.45 eV above the valence-band top and 5.34 eV below the conduction-band bottom, but would move towards the trapped hole's level by as much as that one is too deep. The crossing (+2/0) doesn't depend on that, and lies 0.70 eV above the valence-band top. (+1/0) lies 0.95 eV above the valence-band top and 4.85 eV below the conduction-band bottom: its hole traps itself on a pair of O that were 2.48 Å apart. That comes from the closed shell's own orbital, counted from the band edge, which avoids the self-interaction that spreads such a carrier. This level moves with that edge, so HSE06's shift is no part of its depth. This study doesn't try the perfect crystal, which may trap a hole as deeply by itself. (0/−2) lies 5.52 eV above the valence-band top and 0.27 eV below the conduction-band bottom. It takes more than one electron at once (negative U), and there the charge −1 lies 0.32 eV higher.", "At a charge of 0, it has 5 O at 1.82 to 2.00 Å, where Lu had 7 O at 2.14 to 2.53 Å (of which 2 O are now 3.05 to 3.20 Å away), and lies 0.5 Å off the site. At a charge of +2, it has 4 O at 1.75 to 1.81 Å, where Lu had 7 O at 2.14 to 2.53 Å (of which 3 O are now 2.43 to 3.24 Å away), and lies 0.7 Å off the site, and one O atom has moved 1.1 Å towards the defect's site, and two O have formed a bond of 1.52 Å. At a charge of −2, it has 3 O at 1.82 to 1.90 Å, where Lu had 7 O at 2.14 to 2.53 Å (of which 4 O are now 2.74 to 3.28 Å away), and lies 0.6 Å off the site, and one O atom has moved 0.8 Å away from the defect's site. At a charge of +1 the defect has the trapped hole. It is shared by two O, which close from 2.48 to 2.20 Å and hold 40% of its orbital each.", "Formation energy, not settled: 1.19 eV with the Fermi level in mid-gap (−0.20 eV at the valence-band top and 0.65 eV at the conduction-band bottom), under the conditions of growth that favour the defect most, with chemical potentials, counted from the elements at 0 K, of −0.15 eV for Al and −1.36 eV for Lu, in equilibrium with solid Lu₂O₃ from the Materials Project and solid Lu₃Al₅O₁₂ from the Materials Project. Where the energy is below zero, the defect would form until it had moved the Fermi level. These energies put the crystal 30 meV per atom above its competing phases of other formulas, which is within the functional's error, so it is taken as level with them, which narrows the chemical potentials' range or fixes them.", "At a charge of +1 the defect can capture an electron from the conduction-band bottom, which frees 4.85 eV. Its luminescence isn't settled, since its levels aren't, so these numbers are only for information. The atoms then move, by 2.8 amu^½ Å in mass-weighted distance, and give 1.45 eV to phonons, so the emission peaks at 3.40 eV. Of that relaxation, 0.37 eV is the correction for the cell's size, mostly for the ions' polarisation beyond it. The motion and its forces are only those within the cell. By the forces that set off that motion, the phonons' mean energy is 63 meV, and so the Huang–Rhys factor is 23. That makes the band 0.71 eV wide at half its height in the cold, and 0.78 eV at 300 K. The two states' parabolas cross 2.0 eV up, which is the classical barrier to capture without light. Any error in HSE06's gap passes into these energies.", "That near the conduction-band bottom, and at so high a charge, (0/−2) may not lie in the gap at all, given the error of the correction for the cell's size."], "on_the_method": {"known_error": "This sort of defect wasn't checked systematically, but donors' levels deeper than 0.1 eV were 0.4 eV from measured ones on average, and anion vacancies' 0.6 eV; formation energies were 0.5 eV off for Schottky and Frenkel pairs, nearly all in halides, and a like calculation of neutral oxygen vacancies was 0.8 eV off."}}, "run_times": {"this_property": ["Our DFT code, r²SCAN single point (20 atoms, 48 k-points): 12 s on 4 vCPUs (AMD EPYC).", "Our DFT code, HSE06 single point with band energies (20 atoms, 36 k-points, bands at 1 k-point): 77 s on 16 vCPUs (AMD EPYC).", "Our DFT code, r²SCAN single point with band energies (20 atoms, 90 k-points, bands at 4 k-points): 28 s on 4 vCPUs (AMD EPYC).", "Our DFT code, r²SCAN DFPT Γ-point phonons, permittivity and Born charges with their ground state (20 atoms, 48 k-points, further k-points of its own for the field's response): 64 s on 16 vCPUs (AMD EPYC).", "pydefect, finite-size charge corrections, 25 runs: 2 to 5 s each on 4 vCPUs (AMD EPYC), summing to 78 s.", "Its runs, timed or not, include those on the perfect crystal, and any on an element, but not those behind its hull of competing phases."]}}